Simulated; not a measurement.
{"formula": "MgCr2Pd8", "space_group": "C2/m", "property": "orbital make-up of the electronic states", "method": {"name": "r²SCAN, with Löwdin's projections of the states", "program": "our DFT code", "known_error": "In our tests on 61 crystals, our DFT code and VASP agreed within 0.05 eV on a centre and 1 point on a share nine times in ten, but another choice of orbitals often changes a share by 10 to 60% of itself, and typically moves a centre by 0.1 eV, or by 0.3 for an early metal's d and 0.7 for a metal's p."}, "notes": ["Our DFT code projects the states on free atoms' orbitals, made orthogonal by Löwdin's method, and our own script averages over energy, so counts and shares are approximate.", "A shell's centre is the mean energy of the middle 80% of its filled states, over all its element's atoms, and its marks are the means around their 10% and 90% points. Its count includes its share of the bonds, so a formally empty shell has one too.", "Energies are from the Fermi level, and states are counted down to −12 eV, or −17 for Cr 3d. A shell may have gaps between its marks, so its centre is a mean and needn't be a level. Weight in a distant band can pull a mark far out, and the centre too.", "Densities of states are of both spins, and are converged to about 5%, except beside narrow peaks and in dips. Those at the Fermi level are averaged over about 0.1 eV, so beside a steep edge they take in its tail.", "The rest of the states lies in shells that aren't named, such as most elements' outer s, or in no orbital, as between the atoms. Most metals' empty p shells aren't projected on, so their neighbours' counts and shares take in part of that weight.", "The remaining notes are on the crystal's structure and ground state.", "r²SCAN puts the magnetic metals Cr, Fe and Co too low in energy beside many of their compounds, so one that has been made can seem unstable, most of all where that element is among its competing phases.", "A non-collinear magnetic order, of which none was calculated, may be lower.", "r²SCAN can give a metal moments that are too large, or that the real one lacks, and can choose the wrong order."], "structure": {"cell": {"a": 13.945, "b": 3.953, "c": 6.193, "beta": 106.26}, "sites": [["Mg", "2a", 0, 0, 0], ["Cr", "4i", 0.274, 0, 0.3588], ["Pd", "4i", 0.096, 0, 0.4608], ["Pd", "4i", 0.1816, 0, 0.9179], ["Pd", "4i", 0.3581, 0, 0.8059], ["Pd", "4i", 0.4548, 0, 0.2718]], "relaxed_in": "r²SCAN", "starting_structure": "a calculated one from the Alexandria database"}, "values": {"filled_shells": {"Cr 3d": {"electrons_per_atom": 4.8, "centre_eV": -1.81, "lower_mark_eV": -4.2, "upper_mark_eV": -0.3}, "Pd 4d": {"electrons_per_atom": 9.4, "centre_eV": -2.73, "lower_mark_eV": -4.6, "upper_mark_eV": -0.8}}, "states_at_the_fermi_level_per_eV_per_atom": 0.78, "mean_states_per_eV_per_atom_in_ranges_from_the_fermi_level": {"−1.5 to 0 eV": 1.41, "−0.3 to 0 eV": 1.1, "0 to 0.3 eV": 0.7, "0 to 1.5 eV": 0.42}, "shares_at_the_fermi_level_percent": {"Pd 4d": 58, "Cr 3d": 29, "the rest": 13}, "states_at_the_fermi_level_per_eV_per_atom_of_its_element": {"Cr 3d": 1.25, "Pd 4d": 0.62}}, "ground_state": {"method": "r²SCAN", "program": "our DFT code", "energy_above_hull_meV_per_atom": 17, "magnetic_order": "antiferromagnetic"}, "notes_on_the_results": {"notes": ["Within 1.5 eV of the Fermi level the density of states, per eV and atom and averaged over about 0.1 eV, is highest (1.81) at the lower end of that range. Within 1.5 eV of the Fermi level it is lowest (0.29) at +0.45 eV."]}, "run_times": {"this_property": ["Our DFT code, r²SCAN single point with density of states (11 atoms, 486 k-points, 3,179-point k-mesh for the density of states, spin-polarised): 3.9 min on 16 vCPUs (AMD EPYC)."]}}